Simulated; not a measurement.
{"formula": "MoO2(HPO4)·H2O", "space_group": "P2_1/m", "property": "band gap under pressure", "method": {"name": "r²SCAN+rVV10, from cells of slightly less and more volume with the shape and atoms relaxed, at 0 K", "program": "dft", "known_error": "In our tests of r²SCAN on nine mostly stiff crystals without moments, the gap's dE/d ln V was on average 1.0 eV from the measured one and its dE/dP 7 meV per GPa, though a soft crystal's error per GPa can be many times that."}, "notes": ["Its molecules, chains or layers are only weakly bound to one another, so the modulus, and any slope per GPa, is rough.", "The remaining notes are on the crystal's structure and ground state.", "In a wide-gap oxide of Ti, V, Nb, Ta, Mo or W, the gap in r²SCAN+rVV10 is typically 0 to 15% below the measured edge of absorption, by our tests."], "caution": "Some of these results are doubtful; see the notes after them.", "structure": {"cell": {"a": 6.652, "b": 6.317, "c": 6.994, "beta": 110.7}, "sites": [["Mo", "2e", 0.2228, 0.25, 0.3351], ["H", "2e", 0.5008, 0.25, 0.8021], ["H", "2e", 0.7542, 0.25, 0.2047], ["H", "2e", 0.8429, 0.25, 0.4445], ["P", "2e", 0.8394, 0.25, 0.8342], ["O", "2e", 0.0421, 0.25, 0.0184], ["O", "2e", 0.2896, 0.25, 0.5952], ["O", "2e", 0.4603, 0.25, 0.2989], ["O", "2e", 0.6458, 0.25, 0.9125], ["O", "2e", 0.8841, 0.25, 0.325], ["O", "4f", 0.1765, 0.5602, 0.3073]], "relaxed_in": "r²SCAN+rVV10", "starting_structure": "a measured one, of the deuterated compound, from the Crystallography Open Database"}, "values": {"gap_slope_with_pressure_meV_per_GPa": 15.5, "gap_slope_with_log_volume_eV": -0.46, "least_direct_gap_slope_with_log_volume_eV": -0.44, "hydrostatic_bulk_modulus_GPa": 29.8}, "ground_state": {"method": "r²SCAN+rVV10", "program": "dft", "energy_above_hull_meV_per_atom": 0, "band_gap_eV": 3.49, "magnetic_order": "none"}, "notes_on_the_results": {"notes": ["With 2% less and more volume (steps of 0.02 in ln V), and the shape and atoms relaxed, the pressure changes by +0.65 and −0.54 GPa, which is a bulk modulus of 29.8 GPa. Each 1% of volume changes a by 0.53%, b by 0.11% and c by 0.51%, and the angles too.", "The r²SCAN+rVV10 gap changes by +9 meV when squeezed and by −10 meV when stretched, so dE/d ln V is −0.46 eV and dE/dP is 15.5 meV per GPa.", "The least direct gap changes by +8 meV when squeezed and by −9 meV when stretched, so its dE/d ln V is −0.44 eV and its dE/dP is 14.9 meV per GPa.", "Its elastic constants didn't settle whether the structure is mechanically stable, and these results are for it with its symmetry kept.", "A slope of under 1 eV in the volume is within the method's error, so even its sign is unsure."]}, "run_times": {"this_property": ["r²SCAN+rVV10 relaxation in a fixed cell, 7 runs (24 atoms, 150 k-points): from 13 s (2 steps) to 41 s (4 steps) on 16 vCPUs, summing to 3.6 min.", "r²SCAN+rVV10 single point with band energies, 3 runs (24 atoms, 36 k-points, bands at 64 k-points): 9 to 10 s each on 16 vCPUs (AMD EPYC), summing to 28 s.", "Together these used 65 vCPU-minutes."]}}